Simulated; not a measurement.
{"series": "Core levels after adsorption of compounds of Hf on hydroxylated monoclinic HfO₂(001), with 7.6 bridging OH per nm²", "what_changes": "the ligands", "about": "These values are gathered from the members' own records, and the series may have further members that aren't given here. A pair of members is compared in the methods that have both. The methods disagree on it if two put it in opposite orders, each by more than any stated margin, and it's otherwise too close to tell if one is within that margin. Signs are counted likewise. A percentage is null where the mean size is within the margin. Agreement between methods doesn't show that they're right.", "quantities": [{"quantity": "Hf 4f7/2 binding energy from the clean face's vacuum level, in eV", "methods_and_checks": ["Plane-wave PAW DFT in VASP 6.6.1, as the difference of total energies with and without a core hole, corrected on a surface for the hole's periodic images. Each functional takes the same structure, which r²SCAN+rVV10 in our DFT code relaxed, mostly from a learned potential's proposal. Each element's binding energies are tied to one measured line, so the functionals' agreement on their size shows little, and it's their changes between members that test them. The runs have a frozen core, and on our test molecules r²SCAN's 2p shifts of Al, Si, P and S were on average 6 to 7% larger than all-electron PySCF's, by up to 0.6 eV, and some metals' were off by as large a share or more. A small shift whose initial- and final-state parts nearly cancel can be off by a larger one. A member with unlike atoms of an element gives the sort that its note names. Unless the quantity names an element, that atom can be of another element from one member to the next, as the one that binds comes first. Outside metals each face has its own zero, its vacuum level, so a change of binding energy between faces includes that of their potentials, and spectra wouldn't show it as it stands. Members can differ in their site and coverage, and their own records have the known errors."], "members": [{"member": "HfCl4", "note": "4f7/2 of Hf in HfCl4, bonded to 4 Cl, and to 3 O of the surface; its own record has a doubt; its sort is unchecked against measurements", "r²SCAN": 21.97, "HSE06": 21.99, "PBEsol": 21.53}, {"member": "Hf(NMe2)4", "note": "4f7/2 of Hf in Hf(NMe2)4, bonded to 4 N, and to 2 O of the surface; its sort is unchecked against measurements", "r²SCAN": 20.84, "HSE06": 20.85, "PBEsol": 20.5}, {"member": "HfCp(NMe2)3", "note": "4f7/2 of Hf in HfCp(NMe2)3, bonded to 3 N and 2 C, and to 2 O of the surface; its own record has a doubt; its sort is unchecked against measurements", "r²SCAN": 20.7, "HSE06": 20.71, "PBEsol": 20.36}], "agreement": {"margin": 0.1, "all methods": {"on_each_member's_sign": {"agree": 3, "disagree": 0}, "on_each_pair's_order": {"agree": 3, "disagree": 0}}, "HSE06 against r²SCAN": {"on_each_member's_sign": {"agree": 3, "disagree": 0}, "on_each_pair's_order": {"agree": 3, "disagree": 0}, "mean_difference": 0.0133, "mean_absolute_difference_as_percent_of_the_mean_size": 0.1, "mean_absolute_difference_in_changes_between_members_as_percent_of_their_mean_size": 0.8}, "PBEsol against r²SCAN": {"on_each_member's_sign": {"agree": 3, "disagree": 0}, "on_each_pair's_order": {"agree": 3, "disagree": 0}, "mean_difference": -0.373, "mean_absolute_difference_as_percent_of_the_mean_size": 1.8, "mean_absolute_difference_in_changes_between_members_as_percent_of_their_mean_size": 7.9}}}, {"quantity": "shift of the named atom's line from the free molecule's, in eV", "methods_and_checks": ["Plane-wave PAW DFT in VASP 6.6.1, as the difference of total energies with and without a core hole, corrected on a surface for the hole's periodic images. Each functional takes the same structure, which r²SCAN+rVV10 in our DFT code relaxed, mostly from a learned potential's proposal. Each element's binding energies are tied to one measured line, so the functionals' agreement on their size shows little, and it's their changes between members that test them. The runs have a frozen core, and on our test molecules r²SCAN's 2p shifts of Al, Si, P and S were on average 6 to 7% larger than all-electron PySCF's, by up to 0.6 eV, and some metals' were off by as large a share or more. A small shift whose initial- and final-state parts nearly cancel can be off by a larger one. A member with unlike atoms of an element gives the sort that its note names. Unless the quantity names an element, that atom can be of another element from one member to the next, as the one that binds comes first. Outside metals each face has its own zero, its vacuum level, so a change of binding energy between faces includes that of their potentials, and spectra wouldn't show it as it stands. Members can differ in their site and coverage, and their own records have the known errors."], "members": [{"member": "HfCl4", "note": "4f7/2 of Hf in HfCl4, bonded to 4 Cl, and to 3 O of the surface; counted from free HfCl4's Hf bonded to 4 Cl; its own record has a doubt; its sort is unchecked against measurements", "r²SCAN": -2.3, "HSE06": -2.28, "PBEsol": -2.36}, {"member": "Hf(NMe2)4", "note": "4f7/2 of Hf in Hf(NMe2)4, bonded to 4 N, and to 2 O of the surface; counted from free Hf(NMe2)4's Hf bonded to 4 N; its sort is unchecked against measurements", "r²SCAN": 0.64, "HSE06": 0.66, "PBEsol": 0.58}, {"member": "HfCp(NMe2)3", "note": "4f7/2 of Hf in HfCp(NMe2)3, bonded to 3 N and 2 C, and to 2 O of the surface; counted from free HfCp(NMe2)3's Hf bonded to 3 N and 5 C; its own record has a doubt; its sort is unchecked against measurements", "r²SCAN": 0.25, "HSE06": 0.33, "PBEsol": 0.19}], "agreement": {"margin": 0.1, "all methods": {"on_each_member's_sign": {"agree": 3, "disagree": 0}, "on_each_pair's_order": {"agree": 3, "disagree": 0}}, "HSE06 against r²SCAN": {"on_each_member's_sign": {"agree": 3, "disagree": 0}, "on_each_pair's_order": {"agree": 3, "disagree": 0}, "mean_difference": 0.04, "mean_absolute_difference_as_percent_of_the_mean_size": 3.8, "mean_absolute_difference_in_changes_between_members_as_percent_of_their_mean_size": 2.0}, "PBEsol against r²SCAN": {"on_each_member's_sign": {"agree": 3, "disagree": 0}, "on_each_pair's_order": {"agree": 3, "disagree": 0}, "mean_difference": -0.06, "mean_absolute_difference_as_percent_of_the_mean_size": 5.6, "mean_absolute_difference_in_changes_between_members_as_percent_of_their_mean_size": 0.0}}}, {"quantity": "shift from the substrate's own line, of a surface atom that the species has changed, in eV", "methods_and_checks": ["Plane-wave PAW DFT in VASP 6.6.1, as the difference of total energies with and without a core hole, corrected on a surface for the hole's periodic images. Each functional takes the same structure, which r²SCAN+rVV10 in our DFT code relaxed, mostly from a learned potential's proposal. Each element's binding energies are tied to one measured line, so the functionals' agreement on their size shows little, and it's their changes between members that test them. The runs have a frozen core, and on our test molecules r²SCAN's 2p shifts of Al, Si, P and S were on average 6 to 7% larger than all-electron PySCF's, by up to 0.6 eV, and some metals' were off by as large a share or more. A small shift whose initial- and final-state parts nearly cancel can be off by a larger one. A member with unlike atoms of an element gives the sort that its note names. Unless the quantity names an element, that atom can be of another element from one member to the next, as the one that binds comes first. Outside metals each face has its own zero, its vacuum level, so a change of binding energy between faces includes that of their potentials, and spectra wouldn't show it as it stands. Members can differ in their site and coverage, and their own records have the known errors."], "members": [{"member": "HfCl4", "note": "4f7/2 of surface Hf bonded to 6 O, and to Cl of the species; its own record has a doubt; its sort is unchecked against measurements", "r²SCAN": -0.05, "HSE06": -0.05, "PBEsol": -0.05}, {"member": "Hf(NMe2)4", "note": "4f7/2 of surface Hf bonded to 6 O, and to N of the species; its sort is unchecked against measurements", "r²SCAN": -0.16, "HSE06": -0.13, "PBEsol": -0.15}, {"member": "HfCp(NMe2)3", "note": "4f7/2 of surface Hf bonded to 6 O, and to N of the species; its own record has a doubt; its sort is unchecked against measurements", "r²SCAN": 0.04, "HSE06": 0.07, "PBEsol": 0.02}], "agreement": {"margin": 0.1, "all methods": {"on_each_member's_sign": {"agree": 1, "disagree": 0, "too_close_to_tell": 2}, "on_each_pair's_order": {"agree": 1, "disagree": 0, "too_close_to_tell": 2}}, "HSE06 against r²SCAN": {"on_each_member's_sign": {"agree": 1, "disagree": 0, "too_close_to_tell": 2}, "on_each_pair's_order": {"agree": 1, "disagree": 0, "too_close_to_tell": 2}, "mean_difference": 0.02, "mean_absolute_difference_as_percent_of_the_mean_size": null, "mean_absolute_difference_in_changes_between_members_as_percent_of_their_mean_size": 15.0}, "PBEsol against r²SCAN": {"on_each_member's_sign": {"agree": 1, "disagree": 0, "too_close_to_tell": 2}, "on_each_pair's_order": {"agree": 1, "disagree": 0, "too_close_to_tell": 2}, "mean_difference": -0.00333, "mean_absolute_difference_as_percent_of_the_mean_size": null, "mean_absolute_difference_in_changes_between_members_as_percent_of_their_mean_size": 15.0}}}, {"quantity": "N 1s binding energy from the clean face's vacuum level, in eV", "methods_and_checks": ["Plane-wave PAW DFT in VASP 6.6.1, as the difference of total energies with and without a core hole, corrected on a surface for the hole's periodic images. Each functional takes the same structure, which r²SCAN+rVV10 in our DFT code relaxed, mostly from a learned potential's proposal. Each element's binding energies are tied to one measured line, so the functionals' agreement on their size shows little, and it's their changes between members that test them. The runs have a frozen core, and on our test molecules r²SCAN's 2p shifts of Al, Si, P and S were on average 6 to 7% larger than all-electron PySCF's, by up to 0.6 eV, and some metals' were off by as large a share or more. A small shift whose initial- and final-state parts nearly cancel can be off by a larger one. A member with unlike atoms of an element gives the sort that its note names. Unless the quantity names an element, that atom can be of another element from one member to the next, as the one that binds comes first. Outside metals each face has its own zero, its vacuum level, so a change of binding energy between faces includes that of their potentials, and spectra wouldn't show it as it stands. Members can differ in their site and coverage, and their own records have the known errors."], "members": [{"member": "Hf(NMe2)4", "note": "1s of N in Hf(NMe2)4, bonded to 2 C and Hf, and to Hf of the surface; its sort is unchecked against measurements", "r²SCAN": 402.65, "HSE06": 402.73, "PBEsol": 402.8}, {"member": "HfCp(NMe2)3", "note": "1s of N in HfCp(NMe2)3, bonded to 2 C and Hf, and to Hf of the surface; its own record has a doubt; its sort is unchecked against measurements", "r²SCAN": 402.57, "HSE06": 402.67, "PBEsol": 402.73}], "agreement": {"margin": 0.1, "all methods": {"on_each_member's_sign": {"agree": 2, "disagree": 0}, "on_each_pair's_order": {"agree": 0, "disagree": 0, "too_close_to_tell": 1}}, "HSE06 against r²SCAN": {"on_each_member's_sign": {"agree": 2, "disagree": 0}, "on_each_pair's_order": {"agree": 0, "disagree": 0, "too_close_to_tell": 1}, "mean_difference": 0.09, "mean_absolute_difference_as_percent_of_the_mean_size": 0.0, "mean_absolute_difference_in_changes_between_members_as_percent_of_their_mean_size": null}, "PBEsol against r²SCAN": {"on_each_member's_sign": {"agree": 2, "disagree": 0}, "on_each_pair's_order": {"agree": 0, "disagree": 0, "too_close_to_tell": 1}, "mean_difference": 0.155, "mean_absolute_difference_as_percent_of_the_mean_size": 0.0, "mean_absolute_difference_in_changes_between_members_as_percent_of_their_mean_size": null}}}, {"quantity": "C 1s binding energy from the clean face's vacuum level, in eV", "methods_and_checks": ["Plane-wave PAW DFT in VASP 6.6.1, as the difference of total energies with and without a core hole, corrected on a surface for the hole's periodic images. Each functional takes the same structure, which r²SCAN+rVV10 in our DFT code relaxed, mostly from a learned potential's proposal. Each element's binding energies are tied to one measured line, so the functionals' agreement on their size shows little, and it's their changes between members that test them. The runs have a frozen core, and on our test molecules r²SCAN's 2p shifts of Al, Si, P and S were on average 6 to 7% larger than all-electron PySCF's, by up to 0.6 eV, and some metals' were off by as large a share or more. A small shift whose initial- and final-state parts nearly cancel can be off by a larger one. A member with unlike atoms of an element gives the sort that its note names. Unless the quantity names an element, that atom can be of another element from one member to the next, as the one that binds comes first. Outside metals each face has its own zero, its vacuum level, so a change of binding energy between faces includes that of their potentials, and spectra wouldn't show it as it stands. Members can differ in their site and coverage, and their own records have the known errors."], "members": [{"member": "Hf(NMe2)4", "note": "1s of C in Hf(NMe2)4, bonded to 3 H and N; its sort is unchecked against measurements", "r²SCAN": 290.36, "HSE06": 290.41, "PBEsol": 290.33}, {"member": "HfCp(NMe2)3", "note": "1s of C in HfCp(NMe2)3, bonded to H, 2 C and Hf, and to Hf of the surface; its own record has a doubt; its sort is unchecked against measurements", "r²SCAN": 288.67, "HSE06": 288.75, "PBEsol": 288.75}], "agreement": {"margin": 0.1, "all methods": {"on_each_member's_sign": {"agree": 2, "disagree": 0}, "on_each_pair's_order": {"agree": 1, "disagree": 0}}, "HSE06 against r²SCAN": {"on_each_member's_sign": {"agree": 2, "disagree": 0}, "on_each_pair's_order": {"agree": 1, "disagree": 0}, "mean_difference": 0.065, "mean_absolute_difference_as_percent_of_the_mean_size": 0.0, "mean_absolute_difference_in_changes_between_members_as_percent_of_their_mean_size": 1.8}, "PBEsol against r²SCAN": {"on_each_member's_sign": {"agree": 2, "disagree": 0}, "on_each_pair's_order": {"agree": 1, "disagree": 0}, "mean_difference": 0.025, "mean_absolute_difference_as_percent_of_the_mean_size": 0.0, "mean_absolute_difference_in_changes_between_members_as_percent_of_their_mean_size": 6.5}}}]}